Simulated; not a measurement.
{"formula": "LiNiCoF6", "space_group": "P4_2nm", "property": "refractive index and optical absorption", "method": {"name": "r²SCAN+U by independent particles, moved to HSE06's gap, without excitons, local fields, phonons or spin–orbit coupling", "program": "dft", "known_error": "We have no test on magnets, and in our tests on 54 other crystals with direct gaps over 1.2 eV, it missed the refractive index measured below the gap by 3% on average."}, "notes": ["In a magnet one shift for all transitions is crude, and those within an ion's own shell, which colour many such crystals, are missing.", "The onsets share the error of HSE06's gap. In our tests on 44 magnetic insulators of 3d metals, HSE06 missed the measured gap, mostly an edge of absorption, by 0.7 eV on average, and was usually too wide.", "The remaining notes are on the crystal's structure and ground state.", "In our tests on five chlorides and bromides, the gap in r²SCAN with a U was up to 1.5 eV too narrow. We have tested no fluoride, whose gap may be several eV too narrow.", "r²SCAN+U can choose the wrong magnetic order, or give one to a crystal that really has none."], "values": {"refractive_index_at_long_wavelengths": 1.64, "electronic_permittivity": 2.68, "refractive_index_at_589_nm": 1.69, "refractive_index_at_589_nm_by_polarisation": {"across c": 1.69, "along c": 1.68}, "birefringence_at_long_wavelengths": 0.005, "birefringence_at_589_nm": 0.011, "abbe_number": 13, "onset_of_direct_absorption_at_1_per_μm_eV": 3.08, "onset_above_band_gap_eV": 0.04, "onset_of_direct_absorption_at_10_per_μm_eV": 3.55, "direct_absorption_at_589_nm_per_μm": 0, "efficiency_of_an_ideal_solar_cell_0.5_μm_thick_by_direct_absorption_percent": 3.6}, "structure": {"cell": {"a": 4.588, "c": 9.087}, "sites": [["Li", "2a", 0, 0, 0], ["Ni", "2a", 0, 0, 0.3365], ["Co", "2a", 0, 0, 0.6698], ["F", "4c", 0.1956, 0.1956, 0.5077], ["F", "4c", 0.1964, 0.1964, 0.8309], ["F", "4c", 0.2099, 0.2099, 0.172]], "relaxed_in": "r²SCAN+U (U = 2.4 eV on Ni and 2.3 eV on Co)", "starting_structure": "a calculated one from the Materials Project"}, "ground_state": {"method": "r²SCAN+U", "program": "dft", "energy_above_hull_meV_per_atom": 0, "magnetic_order": "antiferromagnetic"}, "notes_on_the_results": {"notes": ["Every transition is moved up by 1.08 eV, which makes the least direct gap 3.07 eV, as in HSE06. The band gap in HSE06 is 3.04 eV, and without phonons nothing is absorbed between the two.", "The transition across r²SCAN+U's least direct gap, at A, is forbidden or nearly so: its Kane energy 2|p|²/m is under 0.01 eV. No transition at that point up to 3.0 eV higher has a mean Kane energy of 1 eV.", "The polarisations' onsets lie close together: their spread, from where one reaches 1 per μm to where all do, is 0.01 eV.", "Up to 10 eV, the mean ε₂, smoothed by 0.1 eV, has 6 peaks, of which the lowest in energy and the most prominent are 0.80 at 3.6 eV, 1.7 at 4.2 eV, 1.5 at 7.3 eV and 1.5 at 8.7 eV.", "Sunlight (AM1.5G) offers 1.6 mA/cm² above the band gap of 3.04 eV, of which a film 500 nm thick on a mirror, with no reflection at its front, absorbs 1.4. With only the radiative loss of a perfect absorber with that gap, a film's efficiency would be 3.6%."]}, "run_times": {"this_property": ["HSE06 single point with band energies (18 atoms, 75 k-points, bands at 7 k-points, spin-polarised): 40 s on 16 vCPUs (AMD EPYC).", "r²SCAN+U single point with independent-particle optics (18 atoms, 192 k-points, 48-point k-mesh for the optics, 146 bands, k·p interpolation between the k-points, spin-polarised): 85 s on 16 vCPUs (Intel Xeon).", "r²SCAN+U single point with independent-particle optics (18 atoms, 192 k-points, 1 k-point for the optics, 45 empty bands, spin-polarised): 81 s on 16 vCPUs (Intel Xeon).", "Together these used 55 vCPU-minutes."]}}